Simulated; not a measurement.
{"formula": "Zr5Sb3O", "space_group": "P6_3/mcm", "property": "relaxed structure and formation energy", "method": {"name": "r²SCAN", "program": "dft", "known_error": "On compounds other than oxides and halides in our tests, it missed measured formation enthalpies by 0.06 eV per atom and volumes by 1.6% on average. Its competing phases and elements may have used any of our builds. Put on one zero, their energies agreed within 0.13 meV per atom in nine of ten, but about one magnetic run in fifty ended in another state."}, "notes": ["A learned potential took the relaxation's first steps, and DFT finished it. No distortion of lower symmetry was looked for, except any that an order of spins or orbitals brings, so the crystal may be unstable against one.", "The values with spin–orbit coupling rest on a further run, with no atom moved. All the others leave it out.", "The hull is built from a list of measured and predicted phases of these elements, in the same method. Most of those were relaxed by a learned potential and then loosely by DFT, which in a few left the potential's cell as it was.", "In our tests the cohesive energies of 22 transition metals missed by 0.4 eV per atom on average, and a compound carries its elements' errors in proportion.", "The states at the Fermi level are averaged over about 0.1 eV.", "A label such as Zr1 counts that element's sites, in the structure's order.", "The formation energy is relative to ω-Zr (lower in r²SCAN than its usual form), rhombohedral Sb and O₂ molecules.", "Our list of phases has no other structure of this formula, so none was compared.", "The relaxed crystal is itself among the listed phases, one from the Materials Project."], "structure": {"cell": {"a": 8.378, "c": 5.81}, "sites": [["Zr", "4d", "1/3", "2/3", 0], ["Zr", "6g", 0.229, 0, 0.25], ["Sb", "6g", 0.6003, 0, 0.25], ["O", "2b", 0, 0, 0]], "relaxed_in": "r²SCAN", "before_relaxation": {"source": "a calculated one from the Materials Project", "space_group": "P6_3/mcm", "cell": {"a": 8.436, "c": 5.817}, "sites": [["Zr", "4d", "1/3", "2/3", 0], ["Zr", "6g", 0.2301, 0, 0.25], ["Sb", "6g", 0.6008, 0, 0.25], ["O", "2b", 0, 0, 0]]}}, "values": {"formation_energy_eV_per_atom": -1.223, "energy_above_hull_meV_per_atom": 83, "cohesive_energy_eV_per_atom": 5.55, "band_gap_eV": 0.0, "states_at_fermi_level_per_eV_per_atom": 0.41, "unenhanced_sommerfeld_coefficient_mJ_per_K2_per_mol_of_atoms": 0.97, "density_g_per_cm3": 7.87, "volume_Å3_per_atom": 19.62, "magnetic_order": "none", "formation_energy_with_spin_orbit_eV_per_atom": -1.222, "band_gap_with_spin_orbit_eV": 0.0, "states_at_fermi_level_with_spin_orbit_per_eV_per_atom": 0.41, "dimensions_of_bonding": 3, "is_polar": false, "nearest_neighbours_Å": {"Zr–O": 2.41, "Zr–Sb": 2.91, "Zr–Zr": 2.91}, "neighbours": {"Zr1": "8 Zr (2 at 2.91 and 6 at 3.62 Å) and 6 Sb at 2.94 Å", "Zr2": "2 O at 2.41 Å (74° apart), 5 Sb (2 at 2.91, 1 at 3.11 and 2 at 3.24 Å) and 10 Zr (2 at 3.32, 4 at 3.48 and 4 at 3.62 Å)", "Sb": "9 Zr at 2.91 to 3.24 Å and 2 Sb at 3.36 Å", "O": "6 Zr at 2.41 Å [OZr₆ octahedron]"}, "lowest_mixture_of_other_formulas": [{"formula": "Zr10Sb7", "space_group": "P-31m", "share_of_atoms": 0.809, "formation_energy_eV_per_atom": -0.831, "structure_is_from": "our own calculations"}, {"formula": "ZrO", "space_group": "P-62m", "share_of_atoms": 0.095, "formation_energy_eV_per_atom": -2.905, "structure_is_by_analogy": true}, {"formula": "ZrO2", "space_group": "P2_1/c", "share_of_atoms": 0.095, "formation_energy_eV_per_atom": -3.742, "structure_is_from": "the Materials Project"}], "energy_above_that_mixture_meV_per_atom": 83}, "notes_on_the_results": {"notes": ["No lower state came from starting with parallel spins."]}, "run_times": {"relaxation_and_ground_state": ["The learned potential PET-MAD, first guess at the structure, which DFT may not use (18 atoms): 15 s on 4 vCPUs (Intel Xeon).", "r²SCAN single point, 5 runs (18 atoms): from 10 s (150 k-points, light settings) to 36 s (36 k-points, spin-polarised) on 4 vCPUs, summing to 1.8 min.", "r²SCAN relaxation (18 atoms, 175 k-points, 4 steps): 24 s on 4 vCPUs (Intel Xeon 6975P-C).", "r²SCAN single point with band energies (18 atoms, 175 k-points, bands at 78 k-points): 51 s on 4 vCPUs (Intel Xeon 6975P-C).", "r²SCAN single point with density of states (18 atoms, 80 k-points, 640-point k-mesh for the density of states): 24 s on 4 vCPUs (AMD EPYC).", "r²SCAN+SOC single point with density of states (18 atoms, 80 k-points, 640-point k-mesh for the density of states): 41 s on 16 vCPUs (AMD EPYC).", "Together these used 26 vCPU-minutes."]}}